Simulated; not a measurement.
{"formula": "NaZnP", "space_group": "P4/nmm", "property": "relaxed structure and formation energy", "method": {"name": "r²SCAN", "program": "dft", "known_error": "On compounds other than oxides and halides in our tests, it missed measured formation enthalpies by 0.06 eV per atom and volumes by 1.6% on average. Its competing phases and elements may have used any of our builds. Put on one zero, their energies agreed within 0.13 meV per atom in nine of ten, but about one magnetic run in fifty ended in another state."}, "notes": ["A learned potential took the relaxation's first steps, and DFT finished it. No distortion of lower symmetry was looked for, except any that an order of spins or orbitals brings, so the crystal may be unstable against one.", "The hull is built from a list of measured and predicted phases of these elements, in the same method. Most of those were relaxed by a learned potential and then loosely by DFT, which in a few left the potential's cell as it was.", "The formation energy is relative to bcc Na, hcp Zn and black P (measured enthalpies usually start from red P or else from white P, which lies higher).", "A real form can lie above another if it is made at high pressure or temperature. DFT can also misrank two forms, as r²SCAN puts rutile above anatase, and hcp Co above bcc.", "The gap in r²SCAN is typically 20 to 30% too narrow, by our tests."], "values": {"formation_energy_eV_per_atom": -0.532, "energy_above_hull_meV_per_atom": 21, "cohesive_energy_eV_per_atom": 2.51, "band_gap_eV": 1.21, "gap_is_direct": true, "least_direct_gap_eV": 1.21, "density_g_per_cm3": 3.55, "volume_Å3_per_atom": 18.58, "magnetic_order": "none", "dimensions_of_bonding": 3, "is_polar": false, "nearest_neighbours_Å": {"Zn–P": 2.48, "Na–P": 2.97}, "neighbours": {"Na": "5 P (1 at 2.97 and 4 at 3.02 Å) and 4 Zn at 3.16 Å", "Zn": "4 P at 2.48 Å, 4 Zn at 2.85 Å and 4 Na at 3.16 Å [ZnP₄ tetrahedron]", "P": "4 Zn at 2.48 Å and 5 Na (1 at 2.97 and 4 at 3.02 Å)"}, "shortest_distances_of_other_pairs_Å": {"Na–Na": 3.47}, "lowest_mixture_of_other_formulas": [{"formula": "NaZn4P3", "space_group": "R-3m", "share_of_atoms": 0.533, "formation_energy_eV_per_atom": -0.392, "structure_is_by_analogy": true}, {"formula": "Na4ZnP2", "space_group": "R-3m", "share_of_atoms": 0.467, "formation_energy_eV_per_atom": -0.514, "structure_is_by_analogy": true}], "energy_above_that_mixture_meV_per_atom": -83}, "structure": {"origin_choice": 2, "cell": {"a": 4.03, "c": 6.864}, "sites": [["Na", "2c", 0.25, 0.25, 0.3552], ["Zn", "2a", 0.75, 0.25, 0], ["P", "2c", 0.25, 0.25, 0.7886]], "relaxed_in": "r²SCAN", "before_relaxation": {"source": "a calculated one from the Materials Project", "space_group": "P4/nmm", "origin_choice": 2, "cell": {"a": 4.029, "c": 6.837}, "sites": [["Na", "2c", 0.25, 0.25, 0.3558], ["Zn", "2a", 0.75, 0.25, 0], ["P", "2c", 0.25, 0.25, 0.7877]]}}, "notes_on_the_results": {"notes": ["Through its 5 P, Na shares edges with 8 Na and 4 Zn, and corners with 4 Na (Na–P–Na 142°) and 12 Zn. Through its 4 P, Zn shares edges with 4 Na and 4 Zn, and corners with 12 Na and 4 Zn (Zn–P–Zn 108°).", "The crystal lies 21 meV per atom above another structure of this formula, one built by analogy with a form of KZnP, in space group P6_3/mmc. That structure has a formation energy of −0.553 eV per atom and 19.9 Å³ per atom, and is listed with 6 atoms in its primitive cell. On its own mesh of k-points, that structure's gap is 1.6 eV in r²SCAN.", "The relaxed crystal is itself among the listed phases, one from the Materials Project, and the Materials Project or the COD lists a sample in its space group.", "No moments survive from a start with parallel spins.", "The band gap is direct, at Γ."]}, "run_times": {"relaxation_and_ground_state": ["r²SCAN single point, 2 runs (6 atoms): 5 s (384 k-points) and 6 s (96 k-points, spin-polarised) on 4 vCPUs (AMD EPYC).", "r²SCAN relaxation (6 atoms, 96 k-points, 5 steps): 7 s on 4 vCPUs (AMD EPYC).", "r²SCAN single point with band energies, 2 runs (6 atoms, 96 k-points): 6 s (bands at 24 k-points) and 15 s (bands at 78 k-points) on 4 vCPUs.", "Together these used 2.6 vCPU-minutes."]}}